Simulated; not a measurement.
{"formula": "Ni14GeAs", "space_group": "P4/mmm", "property": "Bader charges", "method": {"name": "r²SCAN, with Bader's analysis of the density", "program": "our DFT code", "known_error": "In our tests on over 100 crystals, our DFT code's and VASP's mean charges of an element differed by 0.01 e in the median, and by about 0.3 e at most, in perchlorates, where our DFT code's match a calculation with all the electrons."}, "notes": ["Sites are numbered by element in the order of the structure's list, and are given only where an element's atoms differ by 0.05 e or more.", "A Bader charge is not an oxidation state: in a salt it's usually smaller, and in an alloy it also counts how the atoms share the space.", "Our own script averages the atoms' charges, and gives any maximum of the density on a bond between two like atoms of a non-metal or metalloid to those atoms.", "Electrons between the atoms, as in an electride, count as an atom's unless the density has a maximum there.", "The remaining notes are on the crystal's structure and ground state.", "r²SCAN can give a metal moments that are too large, or that the real one lacks, and can choose the wrong order."], "caution": "The crystal's structure or ground state is in some doubt; see the notes after the results.", "structure": {"cell": {"a": 4.983, "c": 6.996}, "sites": [["Ni", "1a", 0, 0, 0], ["Ni", "1c", 0.5, 0.5, 0], ["Ni", "2e", 0, 0.5, 0.5], ["Ni", "2f", 0, 0.5, 0], ["Ni", "8r", 0.2498, 0.2498, 0.2455], ["Ge", "1b", 0, 0, 0.5], ["As", "1d", 0.5, 0.5, 0.5]], "relaxed_in": "r²SCAN", "starting_structure": "a calculated one from the Alexandria database"}, "values": {"mean_charges_e": {"Ni": 0.0, "Ge": 0.16, "As": -0.18}, "charges_of_unlike_sites_e": {"Ni1": 0.05, "Ni2": 0.04, "Ni3": -0.02, "Ni4": 0.01, "Ni5": -0.01}, "mean_basin_volumes_Å3": {"Ni": 10.5, "Ge": 12.5, "As": 13.8}}, "ground_state": {"method": "r²SCAN", "program": "our DFT code", "energy_above_hull_meV_per_atom": 45, "magnetic_order": "ferromagnetic", "kind_of_order_is_decided_in_this_method": false}, "notes_on_the_results": {"notes": ["The remaining notes are on the crystal's structure and ground state.", "The magnetic order is undecided, since the lowest states are too close to rank with confidence."]}, "run_times": {"this_property": ["Our DFT code, r²SCAN single point with Bader charges (16 atoms, 1,200 k-points, spin-polarised): 4.7 min on 16 vCPUs (Intel Xeon)."]}}